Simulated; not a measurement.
{"formula": "WMoSe2S2", "space_group": "P-6m2", "property": "orbital make-up of the electronic states", "method": {"name": "r²SCAN+rVV10, with Löwdin's projections of the states", "program": "our DFT code", "known_error": "In our tests on 61 crystals, our DFT code and VASP agreed within 0.05 eV on a centre and 1 point on a share nine times in ten, but another choice of orbitals often changes a share by 10 to 60% of itself, and typically moves a centre by 0.1 eV, or by 0.3 for an early metal's d and 0.7 for a metal's p."}, "notes": ["Our DFT code projects the states on free atoms' orbitals, made orthogonal by Löwdin's method, and our own script averages over energy, so counts and shares are approximate.", "A shell's centre is the mean energy of the middle 80% of its filled states, over all its element's atoms, and its marks are the means around their 10% and 90% points. Its count includes its share of the bonds, so a formally empty shell has one too.", "Energies are from the valence-band top, and states are counted down to −17 eV. A shell may have gaps between its marks, so its centre is a mean and needn't be a level. Weight in a distant band can pull a mark far out, and the centre too.", "The shares of the highest filled and the lowest empty state are means over any states that are degenerate with them. Those within 0.3 eV can differ, since a flatter band nearby can outweigh that state.", "The rest of the states lies in shells that aren't named, such as most elements' outer s, or in no orbital, as between the atoms. Most metals' empty p shells aren't projected on, so their neighbours' counts and shares take in part of that weight.", "These states are calculated without spin–orbit coupling, which would split Se 4p and W 5d."], "caution": "The crystal's structure or ground state is in some doubt; see the notes after the results.", "structure": {"cell": {"a": 3.232, "c": 12.814}, "sites": [["W", "1a", 0, 0, 0], ["Mo", "1d", "1/3", "2/3", 0.5], ["Se", "2g", 0, 0, 0.3687], ["S", "2h", "1/3", "2/3", 0.1204]], "relaxed_in": "r²SCAN+rVV10", "starting_structure": "a calculated one from the Alexandria database"}, "values": {"filled_shells": {"W 5d": {"electrons_per_atom": 4.9, "centre_eV": -3.98, "lower_mark_eV": null, "upper_mark_eV": -1.3}, "Mo 4d": {"electrons_per_atom": 5.3, "centre_eV": -2.94, "lower_mark_eV": -7.6, "upper_mark_eV": -0.8}, "Se 4p": {"electrons_per_atom": 4.2, "centre_eV": -3.46, "lower_mark_eV": -5.8, "upper_mark_eV": -1.2}, "S 3p": {"electrons_per_atom": 4.3, "centre_eV": -4.3, "lower_mark_eV": -6.7, "upper_mark_eV": -2.1}}, "shares_within_0.3_eV_of_the_valence_band_top_percent": {"W 5d": 35, "Mo 4d": 27, "S 3p": 18, "Se 4p": 14, "the rest": 7}, "shares_within_0.3_eV_of_the_conduction_band_bottom_percent": {"W 5d": 57, "Mo 4d": 14, "S 3p": 11, "Se 4p": 9, "the rest": 9}, "shares_of_the_highest_filled_state_percent": {"W 5d": 36, "Mo 4d": 26, "S 3p": 18, "Se 4p": 13, "the rest": 7}, "shares_of_the_lowest_empty_state_percent": {"W 5d": 82, "S 3p": 6, "the rest": 12}}, "ground_state": {"method": "r²SCAN+rVV10", "program": "our DFT code", "energy_above_hull_meV_per_atom": 13, "magnetic_order": "none"}, "notes_on_the_results": {"notes": ["Part of W 5d lies far down, among the s bands, which pull its lower mark down to −9.5 eV, so that isn't given as a value.", "The remaining notes are on the crystal's structure and ground state.", "At its size, the gap in r²SCAN+rVV10 is typically 20 to 40% too narrow, by our tests, and can be under half the real one."]}, "run_times": {"this_property": ["Our DFT code, r²SCAN+rVV10 single point with density of states (6 atoms, 363 k-points, 2,000-point k-mesh for the density of states): 19 s on 16 vCPUs (Intel Xeon)."]}}